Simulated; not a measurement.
{"formula": "LuOBr", "space_group": "R-3m", "property": "orbital make-up of the electronic states", "method": {"name": "r²SCAN+rVV10, with Löwdin's projections of the states", "program": "our DFT code", "known_error": "In our tests on 61 crystals, our DFT code and VASP agreed within 0.05 eV on a centre and 1 point on a share nine times in ten, but another choice of orbitals often changes a share by 10 to 60% of itself, and typically moves a centre by 0.1 eV, or by 0.3 for an early metal's d and 0.7 for a metal's p."}, "notes": ["Our DFT code projects the states on free atoms' orbitals, made orthogonal by Löwdin's method, and our own script averages over energy, so counts and shares are approximate.", "A shell's centre is the mean energy of the middle 80% of its filled states, over all its element's atoms, and its marks are the means around their 10% and 90% points. Its count includes its share of the bonds, so a formally empty shell has one too.", "What a shell has below the lowest energy that is counted, as in the 2s bands of N, O and F, is left out, so its count can be short.", "Energies are from the valence-band top, and states are counted down to −12 eV. A shell may have gaps between its marks, so its centre is a mean and needn't be a level. Weight in a distant band can pull a mark far out, and the centre too.", "The shares of the highest filled and the lowest empty state are means over any states that are degenerate with them. Those within 0.3 eV can differ, since a flatter band nearby can outweigh that state.", "The rest of the states lies in shells that aren't named, such as most elements' outer s, or in no orbital, as between the atoms. Most metals' empty p shells aren't projected on, so their neighbours' counts and shares take in part of that weight.", "The d shell of Lu is wide enough to take in part of the neighbours' states, so its weight in the filled states can be too high.", "r²SCAN puts Lu's filled 4f levels too high, so their centre is too shallow, and their share of the highest filled states can be too high.", "These states are calculated without spin–orbit coupling, which would split Br 4p and Lu 4f.", "The remaining notes are on the crystal's structure and ground state.", "The gap in r²SCAN+rVV10 is typically 20 to 30% too narrow, by our tests."], "values": {"filled_shells": {"Lu 5d": {"electrons_per_atom": 1.3, "centre_eV": -2.83, "lower_mark_eV": -4.2, "upper_mark_eV": -1.0}, "Lu 4f": {"electrons_per_atom": 14.0, "centre_eV": -2.53, "lower_mark_eV": -2.9, "upper_mark_eV": -2.1}, "O 2p": {"electrons_per_atom": 4.9, "centre_eV": -2.74, "lower_mark_eV": -4.1, "upper_mark_eV": -1.0}, "Br 4p": {"electrons_per_atom": 5.3, "centre_eV": -1.54, "lower_mark_eV": -3.0, "upper_mark_eV": -0.5}}, "shares_within_0.3_eV_of_the_valence_band_top_percent": {"Br 4p": 82, "O 2p": 11, "Lu 4f": 3, "Lu 5d": 3, "the rest": 1}, "shares_within_0.3_eV_of_the_conduction_band_bottom_percent": {"Lu 5d": 80, "O 2p": 12, "Br 4p": 4, "the rest": 4}, "shares_of_the_highest_filled_state_percent": {"Br 4p": 89, "O 2p": 6, "Lu 4f": 3, "Lu 5d": 1, "the rest": 1}, "shares_of_the_lowest_empty_state_percent": {"Lu 5d": 82, "O 2p": 11, "Br 4p": 5, "the rest": 2}}, "structure": {"cell": {"a": 3.726, "c": 29.403}, "sites": [["Lu", "6c", 0, 0, 0.2139], ["O", "6c", 0, 0, 0.1382], ["Br", "6c", 0, 0, 0.3883]], "relaxed_in": "r²SCAN+rVV10", "starting_structure": "a calculated one from the Alexandria database"}, "ground_state": {"method": "r²SCAN+rVV10", "program": "our DFT code", "energy_above_hull_meV_per_atom": 0, "magnetic_order": "none"}, "run_times": {"this_property": ["Our DFT code, r²SCAN+rVV10 single point with density of states (6 atoms, 8×8×8 k-mesh, 17×17×17 k-mesh for the density of states): 16 s on 16 vCPUs (Intel Xeon)."]}}